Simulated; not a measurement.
{"material": "amorphous Ge₀.₈Hf₀.₂O₂ on GaN", "family": "amorphous insulators on GaN and silicon carbide", "design": {"channel": "GaN", "host": "Ge", "guest": "Hf", "share": 0.2, "nitrogen": 0}, "what": "one periodic stack of amorphous Ge₀.₈Hf₀.₂O₂ and GaN(0001), with two interfaces", "formula": "Ga120Hf8Ge32H18N120O89", "method": "Quenched from the melt with the learned potential PET-MAD, and partly relaxed in r²SCAN with the channel's inner planes held. The barriers use this stack's line-up, HSE06 edges for the channel, and dielectric-dependent PBE0 edges for the vibrating glass. The channel is two mirrored halves, whose backs are capped with hydrogen and face each other across a gap.", "check_against_measurements": {"summary": "Barriers for holes were compared with 18 photoemission values from three groups, mostly of simple oxides on GaN. A change of insulator within one group's values was 0.63 eV off, against 1.03 eV for predicting no change, but among the metal oxides alone it was hardly better than predicting no change. Barriers for electrons failed the same check (1.6 eV off, no better than no change), and oxynitrides, the interface's own dipole and the other properties are unchecked.", "properties": {"barrier for holes": {"bar": "missed, with an error in a change of 0.63 eV, where 0.5 was allowed and predicting no change gives 1.03", "least_change_taken_as_resolved": "0.65 eV"}}, "failed": {"barrier for electrons": "an error in a change of 1.63 eV, against a bar of 0.50 and 1.60 for predicting no change"}}, "known_limit": "Against 12 measured cases on GaN and SiC, ten of this method's conduction edges were within about 0.8 eV, as often high as low. MgO's was about 3 eV too low, and that of an oxide of Al and Ti 1.5 eV too high. So a change in the barrier for electrons between insulators was no better than predicting none.", "caveats": ["By our own rule, a cell is partly crystallised if its cations' strongest Bragg peak is over half a perfect crystal's. Glassy ones have 0.15 to 0.4 of it, and some lie between.", "The hybrid's gaps of these glasses can miss those of real films by about 2 eV either way. Silica's is 9.9 eV against a measured 8.9 (Afanas'ev and Stesmans, 2000), and MgO's barriers on GaN are 2.3 eV for holes and 0.1 for electrons, against a measured 1.2 and 2.8 (Supardan and colleagues, 2019)."], "quench_ps": 13.8, "partly_crystallised": false, "strongest_bragg_peak_of_the_cations": 0.266, "barriers_ev": {"electrons": 2.345, "holes": 1.056}, "r2scan_gap_at_one_k_point_ev": 1.572, "largest_force_left_ev_angstrom": 0.139, "structure_from_learned_potential": {"lattice_angstrom": [[9.567, 5.524, 0.0], [-9.567, 5.524, 0.0], [0.0, 0.0, 49.327]], "sites_fractional": [["Ga", 0.9957, 0.4972, 0.5713], ["Ga", 0.1673, 0.8322, 0.5699], ["Ga", 0.0015, 0.9994, 0.5684], ["Ga", 0.1732, 0.3331, 0.5692], ["Ga", 0.3375, 0.6669, 0.57], ["Ga", 0.3333, 0.1645, 0.5663], ["Ga", 0.5042, 0.5009, 0.5692], ["Ga", 0.6697, 0.8339, 0.5673], ["Ga", 0.5004, 0.9981, 0.5686], ["Ga", 0.6647, 0.3342, 0.5694], ["Ga", 0.8403, 0.667, 0.5704], ["Ga", 0.8361, 0.1676, 0.5627], ["N", 0.1662, 0.6623, 0.5577], ["N", 0.3344, 0.9981, 0.5549], ["N", 0.1671, 0.1657, 0.5546], ["N", 0.3376, 0.5005, 0.556], ["N", 0.5016, 0.8336, 0.5553], ["N", 0.4983, 0.3339, 0.5553], ["N", 0.6719, 0.6654, 0.5561], ["N", 0.8353, 0.0006, 0.555], ["N", 0.6685, 0.1682, 0.5563], ["N", 0.8317, 0.4972, 0.5559], ["N", 0.0025, 0.834, 0.5559], ["N", 0.005, 0.335, 0.5567], ["Ga", 0.1667, 0.6661, 0.5174], ["Ga", 0.3327, 0.999, 0.5159], ["Ga", 0.1665, 0.1666, 0.5158], ["Ga", 0.3345, 0.5004, 0.5166], ["Ga", 0.4995, 0.833, 0.5162], ["Ga", 0.4997, 0.334, 0.516], ["Ga", 0.6677, 0.6656, 0.5165], ["Ga", 0.8337, 0.9987, 0.5152], ["Ga", 0.6651, 0.1669, 0.5158], ["Ga", 0.8332, 0.5, 0.5167], ["Ga", 0.0004, 0.833, 0.5165], ["Ga", 0.0027, 0.3359, 0.5161], ["N", 0.0, 0.5, 0.5032], ["N", 0.1667, 0.8333, 0.5032], ["N", 0.0, 0.0, 0.5032], ["N", 0.1667, 0.3333, 0.5032], ["N", 0.3333, 0.6667, 0.5032], ["N", 0.3333, 0.1667, 0.5032], ["N", 0.5, 0.5, 0.5032], ["N", 0.6667, 0.8333, 0.5032], ["N", 0.5, 0.0, 0.5032], ["N", 0.6667, 0.3333, 0.5032], ["N", 0.8333, 0.6667, 0.5032], ["N", 0.8333, 0.1667, 0.5032], ["Ga", 0.0, 0.5, 0.4635], ["Ga", 0.1667, 0.8333, 0.4635], ["Ga", 0.0, 0.0, 0.4635], ["Ga", 0.1667, 0.3333, 0.4635], ["Ga", 0.3333, 0.6667, 0.4635], ["Ga", 0.3333, 0.1667, 0.4635], ["Ga", 0.5, 0.5, 0.4635], ["Ga", 0.6667, 0.8333, 0.4635], ["Ga", 0.5, 0.0, 0.4635], ["Ga", 0.6667, 0.3333, 0.4635], ["Ga", 0.8333, 0.6667, 0.4635], ["Ga", 0.8333, 0.1667, 0.4635], ["N", 0.1667, 0.6667, 0.4505], ["N", 0.3333, 1.0, 0.4505], ["N", 0.1667, 0.1667, 0.4505], ["N", 0.3333, 0.5, 0.4505], ["N", 0.5, 0.8333, 0.4505], ["N", 0.5, 0.3333, 0.4505], ["N", 0.6667, 0.6667, 0.4505], ["N", 0.8333, 1.0, 0.4505], ["N", 0.6667, 0.1667, 0.4505], ["N", 0.8333, 0.5, 0.4505], ["N", 0.0, 0.8333, 0.4505], ["N", 1.0, 0.3333, 0.4505], ["Ga", 0.1667, 0.6667, 0.4109], ["Ga", 0.3333, 1.0, 0.4109], ["Ga", 0.1667, 0.1667, 0.4109], ["Ga", 0.3333, 0.5, 0.4109], ["Ga", 0.5, 0.8333, 0.4109], ["Ga", 0.5, 0.3333, 0.4109], ["Ga", 0.6667, 0.6667, 0.4109], ["Ga", 0.8333, 1.0, 0.4109], ["Ga", 0.6667, 0.1667, 0.4109], ["Ga", 0.8333, 0.5, 0.4109], ["Ga", 0.0, 0.8333, 0.4109], ["Ga", 1.0, 0.3333, 0.4109], ["N", 0.0, 0.5, 0.3979], ["N", 0.1667, 0.8333, 0.3979], ["N", 0.0, 0.0, 0.3979], ["N", 0.1667, 0.3333, 0.3979], ["N", 0.3333, 0.6667, 0.3979], ["N", 0.3333, 0.1667, 0.3979], ["N", 0.5, 0.5, 0.3979], ["N", 0.6667, 0.8333, 0.3979], ["N", 0.5, 0.0, 0.3979], ["N", 0.6667, 0.3333, 0.3979], ["N", 0.8333, 0.6667, 0.3979], ["N", 0.8333, 0.1667, 0.3979], ["Ga", 0.0, 0.5, 0.3582], ["Ga", 0.1667, 0.8333, 0.3582], ["Ga", 0.0, 0.0, 0.3582], ["Ga", 0.1667, 0.3333, 0.3582], ["Ga", 0.3333, 0.6667, 0.3582], ["Ga", 0.3333, 0.1667, 0.3582], ["Ga", 0.5, 0.5, 0.3582], ["Ga", 0.6667, 0.8333, 0.3582], ["Ga", 0.5, 0.0, 0.3582], ["Ga", 0.6667, 0.3333, 0.3582], ["Ga", 0.8333, 0.6667, 0.3582], ["Ga", 0.8333, 0.1667, 0.3582], ["N", 0.1667, 0.6667, 0.3452], ["N", 0.3333, 1.0, 0.3452], ["N", 0.1667, 0.1667, 0.3452], ["N", 0.3333, 0.5, 0.3452], ["N", 0.5, 0.8333, 0.3452], ["N", 0.5, 0.3333, 0.3452], ["N", 0.6667, 0.6667, 0.3452], ["N", 0.8333, 1.0, 0.3452], ["N", 0.6667, 0.1667, 0.3452], ["N", 0.8333, 0.5, 0.3452], ["N", 0.0, 0.8333, 0.3452], ["N", 1.0, 0.3333, 0.3452], ["H", 0.3333, 1.0, 0.3245], ["H", 0.1667, 0.1667, 0.3245], ["H", 0.3333, 0.5, 0.3245], ["H", 0.5, 0.8333, 0.3245], ["H", 0.6667, 0.6667, 0.3245], ["H", 0.6667, 0.1667, 0.3245], ["H", 0.8333, 0.5, 0.3245], ["H", 0.0, 0.8333, 0.3245], ["H", 1.0, 0.3333, 0.3245], ["Ga", 0.0006, 0.501, 0.0032], ["Ga", 0.1674, 0.8341, 0.0011], ["Ga", 0.9998, 0.0018, 0.0029], ["Ga", 0.1662, 0.3373, 0.0014], ["Ga", 0.3366, 0.6712, 0.9997], ["Ga", 0.3323, 0.1663, 0.0022], ["Ga", 0.5009, 0.4988, 0.9991], ["Ga", 0.6606, 0.8294, 0.0017], ["Ga", 0.5034, 0.0077, 0.9958], ["Ga", 0.6724, 0.3335, 0.9999], ["Ga", 0.833, 0.6662, 0.0012], ["Ga", 0.8324, 0.1622, 0.9991], ["N", 0.1677, 0.6686, 0.0137], ["N", 0.3361, 0.0015, 0.0125], ["N", 0.1671, 0.1702, 0.0139], ["N", 0.3378, 0.5033, 0.0128], ["N", 0.4978, 0.8408, 0.0123], ["N", 0.5023, 0.3321, 0.0122], ["N", 0.6659, 0.6622, 0.0137], ["N", 0.8306, 0.9955, 0.0135], ["N", 0.6684, 0.1659, 0.0123], ["N", 0.8347, 0.5022, 0.014], ["N", 0.9987, 0.8334, 0.0134], ["N", 0.9957, 0.3308, 0.0136], ["Ga", 0.1675, 0.6673, 0.053], ["Ga", 0.3351, 0.0, 0.0524], ["Ga", 0.1671, 0.1676, 0.0534], ["Ga", 0.3348, 0.5011, 0.0524], ["Ga", 0.4991, 0.8352, 0.0521], ["Ga", 0.5011, 0.3339, 0.0524], ["Ga", 0.6664, 0.6656, 0.0529], ["Ga", 0.8325, 0.9996, 0.053], ["Ga", 0.6664, 0.1657, 0.0519], ["Ga", 0.8332, 0.5001, 0.0533], ["Ga", 0.9997, 0.8328, 0.0531], ["Ga", 0.9987, 0.3321, 0.053], ["N", 0.0, 0.5, 0.0656], ["N", 0.1667, 0.8333, 0.0656], ["N", 0.0, 0.0, 0.0656], ["N", 0.1667, 0.3333, 0.0656], ["N", 0.3333, 0.6667, 0.0656], ["N", 0.3333, 0.1667, 0.0656], ["N", 0.5, 0.5, 0.0656], ["N", 0.6667, 0.8333, 0.0656], ["N", 0.5, 0.0, 0.0656], ["N", 0.6667, 0.3333, 0.0656], ["N", 0.8333, 0.6667, 0.0656], ["N", 0.8333, 0.1667, 0.0656], ["Ga", 0.0, 0.5, 0.1053], ["Ga", 0.1667, 0.8333, 0.1053], ["Ga", 0.0, 0.0, 0.1053], ["Ga", 0.1667, 0.3333, 0.1053], ["Ga", 0.3333, 0.6667, 0.1053], ["Ga", 0.3333, 0.1667, 0.1053], ["Ga", 0.5, 0.5, 0.1053], ["Ga", 0.6667, 0.8333, 0.1053], ["Ga", 0.5, 0.0, 0.1053], ["Ga", 0.6667, 0.3333, 0.1053], ["Ga", 0.8333, 0.6667, 0.1053], ["Ga", 0.8333, 0.1667, 0.1053], ["N", 0.1667, 0.6667, 0.1183], ["N", 0.3333, 1.0, 0.1183], ["N", 0.1667, 0.1667, 0.1183], ["N", 0.3333, 0.5, 0.1183], ["N", 0.5, 0.8333, 0.1183], ["N", 0.5, 0.3333, 0.1183], ["N", 0.6667, 0.6667, 0.1183], ["N", 0.8333, 1.0, 0.1183], ["N", 0.6667, 0.1667, 0.1183], ["N", 0.8333, 0.5, 0.1183], ["N", 0.0, 0.8333, 0.1183], ["N", 1.0, 0.3333, 0.1183], ["Ga", 0.1667, 0.6667, 0.158], ["Ga", 0.3333, 1.0, 0.158], ["Ga", 0.1667, 0.1667, 0.158], ["Ga", 0.3333, 0.5, 0.158], ["Ga", 0.5, 0.8333, 0.158], ["Ga", 0.5, 0.3333, 0.158], ["Ga", 0.6667, 0.6667, 0.158], ["Ga", 0.8333, 1.0, 0.158], ["Ga", 0.6667, 0.1667, 0.158], ["Ga", 0.8333, 0.5, 0.158], ["Ga", 0.0, 0.8333, 0.158], ["Ga", 1.0, 0.3333, 0.158], ["N", 0.0, 0.5, 0.1709], ["N", 0.1667, 0.8333, 0.1709], ["N", 0.0, 0.0, 0.1709], ["N", 0.1667, 0.3333, 0.1709], ["N", 0.3333, 0.6667, 0.1709], ["N", 0.3333, 0.1667, 0.1709], ["N", 0.5, 0.5, 0.1709], ["N", 0.6667, 0.8333, 0.1709], ["N", 0.5, 0.0, 0.1709], ["N", 0.6667, 0.3333, 0.1709], ["N", 0.8333, 0.6667, 0.1709], ["N", 0.8333, 0.1667, 0.1709], ["Ga", 0.0, 0.5, 0.2106], ["Ga", 0.1667, 0.8333, 0.2106], ["Ga", 0.0, 0.0, 0.2106], ["Ga", 0.1667, 0.3333, 0.2106], ["Ga", 0.3333, 0.6667, 0.2106], ["Ga", 0.3333, 0.1667, 0.2106], ["Ga", 0.5, 0.5, 0.2106], ["Ga", 0.6667, 0.8333, 0.2106], ["Ga", 0.5, 0.0, 0.2106], ["Ga", 0.6667, 0.3333, 0.2106], ["Ga", 0.8333, 0.6667, 0.2106], ["Ga", 0.8333, 0.1667, 0.2106], ["N", 0.1667, 0.6667, 0.2236], ["N", 0.3333, 1.0, 0.2236], ["N", 0.1667, 0.1667, 0.2236], ["N", 0.3333, 0.5, 0.2236], ["N", 0.5, 0.8333, 0.2236], ["N", 0.5, 0.3333, 0.2236], ["N", 0.6667, 0.6667, 0.2236], ["N", 0.8333, 1.0, 0.2236], ["N", 0.6667, 0.1667, 0.2236], ["N", 0.8333, 0.5, 0.2236], ["N", 0.0, 0.8333, 0.2236], ["N", 1.0, 0.3333, 0.2236], ["H", 0.3333, 1.0, 0.2443], ["H", 0.1667, 0.1667, 0.2443], ["H", 0.3333, 0.5, 0.2443], ["H", 0.5, 0.8333, 0.2443], ["H", 0.6667, 0.6667, 0.2443], ["H", 0.6667, 0.1667, 0.2443], ["H", 0.8333, 0.5, 0.2443], ["H", 0.0, 0.8333, 0.2443], ["H", 1.0, 0.3333, 0.2443], ["O", 0.4229, 0.5178, 0.8213], ["Ge", 0.8429, 0.724, 0.7089], ["Ge", 0.9086, 0.5622, 0.6276], ["O", 0.4922, 0.0098, 0.6052], ["Ge", 0.3859, 0.7837, 0.7093], ["Ge", 0.9044, 0.0571, 0.9419], ["O", 0.8172, 0.9834, 0.6766], ["O", 0.9531, 0.9034, 0.7161], ["O", 0.619, 0.5748, 0.8623], ["Ge", 0.4084, 0.3172, 0.9415], ["Hf", 0.3466, 0.3323, 0.8052], ["O", 0.2547, 0.0335, 0.7552], ["O", 0.8241, 0.119, 0.963], ["O", 0.8853, 0.6753, 0.6061], ["O", 0.7165, 0.3518, 0.9637], ["O", 0.6739, 0.3586, 0.8554], ["O", 0.5418, 0.5306, 0.6095], ["O", 0.6976, 0.65, 0.7305], ["O", 0.5073, 0.4718, 0.9605], ["Ge", 0.5114, 0.1032, 0.926], ["Ge", 0.9698, 0.5653, 0.8866], ["O", 0.5637, 0.6586, 0.9089], ["Ge", 0.5891, 0.3963, 0.7677], ["Ge", 0.592, 0.4156, 0.6289], ["O", 0.8181, 0.8878, 0.9301], ["O", 0.8984, 0.636, 0.8645], ["O", 0.2498, 0.7516, 0.6873], ["O", 0.5192, 0.0587, 0.9596], ["O", 0.4257, 0.6838, 0.8641], ["O", 0.7596, 0.6013, 0.8144], ["Hf", 0.5119, 0.6252, 0.7411], ["O", 0.7727, 0.489, 0.7657], ["O", 0.3217, 0.1979, 0.8347], ["O", 0.0069, 0.5172, 0.9639], ["Ge", 0.3558, 0.6201, 0.8319], ["O", 0.7528, 0.7096, 0.6782], ["Ge", 0.0689, 0.6227, 0.6883], ["O", 0.1424, 0.4737, 0.917], ["O", 0.6054, 0.7641, 0.9677], ["O", 0.5024, 0.2595, 0.9235], ["Ge", 0.1582, 0.1582, 0.6177], ["O", 0.1999, 0.3214, 0.6055], ["O", 0.1691, 0.5227, 0.7719], ["O", 0.953, 0.654, 0.7079], ["Ge", 0.1568, 0.9952, 0.9494], ["O", 0.93, 0.0915, 0.8343], ["O", 0.4982, 0.9911, 0.7825], ["Ge", 0.1315, 0.9353, 0.7814], ["O", 0.6295, 0.8761, 0.822], ["O", 0.1734, 0.1467, 0.6524], ["O", 0.1935, 0.8445, 0.6068], ["O", 0.5063, 0.2858, 0.795], ["O", 0.7639, 0.1543, 0.8539], ["O", 0.215, 0.2574, 0.7709], ["O", 0.304, 0.1617, 0.963], ["Hf", 0.0097, 0.1703, 0.7915], ["Ge", 0.6314, 0.1897, 0.8649], ["O", 0.1503, 0.3572, 0.9651], ["Ge", 0.5861, 0.7032, 0.8744], ["O", 0.0001, 0.5978, 0.8083], ["O", 0.7497, 0.4872, 0.6464], ["O", 0.4766, 0.062, 0.8496], ["Ge", 0.798, 0.1463, 0.7532], ["Ge", 0.8811, 0.6195, 0.7889], ["O", 0.9935, 0.1693, 0.9159], ["O", 0.004, 0.0254, 0.6049], ["O", 0.4628, 0.3375, 0.6534], ["Ge", 0.9208, 0.0394, 0.7074], ["O", 0.1534, 0.2945, 0.8189], ["O", 0.3026, 0.6597, 0.9632], ["O", 0.5456, 0.7713, 0.7036], ["Ge", 0.0787, 0.5002, 0.8013], ["O", 0.1989, 0.934, 0.8629], ["Ge", 0.7387, 0.5369, 0.8477], ["O", 0.9477, 0.3283, 0.8088], ["Ge", 0.5322, 0.6933, 0.6184], ["Ge", 0.3399, 0.9939, 0.6181], ["O", 0.9499, 0.458, 0.607], ["Ge", 0.5314, 0.861, 0.7928], ["Hf", 0.6783, 0.699, 0.9405], ["O", 0.3719, 0.6576, 0.6061], ["O", 0.9645, 0.4194, 0.8734], ["Hf", 0.272, 0.2172, 0.7327], ["O", 0.0251, 0.0269, 0.9642], ["O", 0.3647, 0.9528, 0.9133], ["O", 0.5642, 0.7782, 0.7664], ["O", 0.2361, 0.9339, 0.8085], ["O", 0.0304, 0.6191, 0.6541], ["O", 0.2979, 0.3306, 0.9196], ["O", 0.6781, 0.8302, 0.6039], ["Ge", 0.1639, 0.5093, 0.9511], ["O", 0.5414, 0.7331, 0.6524], ["O", 0.1196, 0.7102, 0.9006], ["Hf", 0.013, 0.3044, 0.8473], ["O", 0.1572, 0.8565, 0.9644], ["O", 0.6076, 0.3126, 0.6045], ["O", 0.6376, 0.1513, 0.9001], ["O", 0.0269, 0.0028, 0.7902], ["O", 0.7942, 0.0646, 0.7836], ["O", 0.7873, 0.039, 0.7262], ["Hf", 0.473, 0.0801, 0.7508], ["Ge", 0.315, 0.0409, 0.8371], ["O", 0.3308, 0.4228, 0.7271], ["O", 0.4451, 0.9487, 0.7222], ["O", 0.7228, 0.8793, 0.8716], ["O", 0.0843, 0.1888, 0.7147], ["O", 0.1329, 0.9786, 0.9151], ["O", 0.8496, 0.5142, 0.9149], ["O", 0.9807, 0.273, 0.7555], ["O", 0.3215, 0.1543, 0.6989], ["O", 0.8204, 0.642, 0.9621], ["O", 0.3602, 0.0355, 0.6523], ["Ge", 0.2078, 0.8916, 0.8958], ["O", 0.158, 0.3165, 0.8727], ["Ge", 0.7561, 0.9923, 0.8436], ["Ge", 0.3344, 0.1702, 0.6647], ["Ge", 0.8474, 0.5021, 0.9493], ["O", 0.3691, 0.7431, 0.8083], ["O", 0.4882, 0.2773, 0.7412], ["O", 0.6807, 0.2027, 0.7477], ["Hf", 0.1523, 0.4332, 0.7353], ["Ge", 0.6723, 0.8114, 0.6768], ["O", 0.1688, 0.5266, 0.8336], ["Ge", 0.1476, 0.3221, 0.9067], ["O", 0.3039, 0.1331, 0.6045], ["O", 0.9986, 0.7675, 0.7703], ["O", 0.5042, 0.4953, 0.7708], ["O", 0.3293, 0.6465, 0.7324], ["O", 0.0661, 0.4821, 0.7056]]}, "structure_after_r2scan": {"lattice_angstrom": [[9.567, 5.524, 0.0], [-9.567, 5.524, 0.0], [0.0, 0.0, 49.327]], "sites_fractional": [["Ga", 0.995, 0.4983, 0.5714], ["Ga", 0.1665, 0.8322, 0.5696], ["Ga", 0.0002, 0.9993, 0.5683], ["Ga", 0.1725, 0.3336, 0.5689], ["Ga", 0.3359, 0.6663, 0.5696], ["Ga", 0.332, 0.1644, 0.5664], ["Ga", 0.5031, 0.5007, 0.5695], ["Ga", 0.6677, 0.8329, 0.5678], ["Ga", 0.4988, 0.9978, 0.5686], ["Ga", 0.6634, 0.3343, 0.5694], ["Ga", 0.8389, 0.6671, 0.5706], ["Ga", 0.8352, 0.1673, 0.5633], ["N", 0.1653, 0.6626, 0.5573], ["N", 0.3335, 0.9985, 0.5547], ["N", 0.1661, 0.1657, 0.5544], ["N", 0.3373, 0.5003, 0.5558], ["N", 0.5007, 0.8338, 0.5553], ["N", 0.497, 0.3339, 0.5553], ["N", 0.6707, 0.6652, 0.5562], ["N", 0.8333, 0.9999, 0.5551], ["N", 0.6675, 0.1681, 0.5564], ["N", 0.8308, 0.4974, 0.5559], ["N", 0.0015, 0.8339, 0.5559], ["N", 0.0036, 0.3353, 0.5569], ["Ga", 0.1666, 0.6662, 0.5173], ["Ga", 0.3327, 0.9992, 0.5159], ["Ga", 0.1666, 0.1666, 0.5158], ["Ga", 0.3346, 0.5004, 0.5165], ["Ga", 0.4995, 0.8331, 0.5163], ["Ga", 0.4995, 0.3342, 0.5161], ["Ga", 0.6676, 0.6656, 0.5167], ["Ga", 0.8334, 0.9987, 0.5154], ["Ga", 0.6651, 0.167, 0.516], ["Ga", 0.8331, 0.5002, 0.5168], ["Ga", 0.0002, 0.8329, 0.5166], ["Ga", 0.0024, 0.3359, 0.5163], ["N", 0.0, 0.5, 0.5032], ["N", 0.1667, 0.8333, 0.5032], ["N", 0.0, 0.0, 0.5032], ["N", 0.1667, 0.3333, 0.5032], ["N", 0.3333, 0.6667, 0.5032], ["N", 0.3333, 0.1667, 0.5032], ["N", 0.5, 0.5, 0.5032], ["N", 0.6667, 0.8333, 0.5032], ["N", 0.5, 0.0, 0.5032], ["N", 0.6667, 0.3333, 0.5032], ["N", 0.8333, 0.6667, 0.5032], ["N", 0.8333, 0.1667, 0.5032], ["Ga", 0.0, 0.5, 0.4635], ["Ga", 0.1667, 0.8333, 0.4635], ["Ga", 0.0, 0.0, 0.4635], ["Ga", 0.1667, 0.3333, 0.4635], ["Ga", 0.3333, 0.6667, 0.4635], ["Ga", 0.3333, 0.1667, 0.4635], ["Ga", 0.5, 0.5, 0.4635], ["Ga", 0.6667, 0.8333, 0.4635], ["Ga", 0.5, 0.0, 0.4635], ["Ga", 0.6667, 0.3333, 0.4635], ["Ga", 0.8333, 0.6667, 0.4635], ["Ga", 0.8333, 0.1667, 0.4635], ["N", 0.1667, 0.6667, 0.4505], ["N", 0.3333, 1.0, 0.4505], ["N", 0.1667, 0.1667, 0.4505], ["N", 0.3333, 0.5, 0.4505], ["N", 0.5, 0.8333, 0.4505], ["N", 0.5, 0.3333, 0.4505], ["N", 0.6667, 0.6667, 0.4505], ["N", 0.8333, 1.0, 0.4505], ["N", 0.6667, 0.1667, 0.4505], ["N", 0.8333, 0.5, 0.4505], ["N", 0.0, 0.8333, 0.4505], ["N", 1.0, 0.3333, 0.4505], ["Ga", 0.1667, 0.6667, 0.4109], ["Ga", 0.3333, 1.0, 0.4109], ["Ga", 0.1667, 0.1667, 0.4109], ["Ga", 0.3333, 0.5, 0.4109], ["Ga", 0.5, 0.8333, 0.4109], ["Ga", 0.5, 0.3333, 0.4109], ["Ga", 0.6667, 0.6667, 0.4109], ["Ga", 0.8333, 1.0, 0.4109], ["Ga", 0.6667, 0.1667, 0.4109], ["Ga", 0.8333, 0.5, 0.4109], ["Ga", 0.0, 0.8333, 0.4109], ["Ga", 1.0, 0.3333, 0.4109], ["N", 0.0, 0.5, 0.3979], ["N", 0.1667, 0.8333, 0.3979], ["N", 0.0, 0.0, 0.3979], ["N", 0.1667, 0.3333, 0.3979], ["N", 0.3333, 0.6667, 0.3979], ["N", 0.3333, 0.1667, 0.3979], ["N", 0.5, 0.5, 0.3979], ["N", 0.6667, 0.8333, 0.3979], ["N", 0.5, 0.0, 0.3979], ["N", 0.6667, 0.3333, 0.3979], ["N", 0.8333, 0.6667, 0.3979], ["N", 0.8333, 0.1667, 0.3979], ["Ga", 0.0, 0.5, 0.3582], ["Ga", 0.1667, 0.8333, 0.3582], ["Ga", 0.0, 0.0, 0.3582], ["Ga", 0.1667, 0.3333, 0.3582], ["Ga", 0.3333, 0.6667, 0.3582], ["Ga", 0.3333, 0.1667, 0.3582], ["Ga", 0.5, 0.5, 0.3582], ["Ga", 0.6667, 0.8333, 0.3582], ["Ga", 0.5, 0.0, 0.3582], ["Ga", 0.6667, 0.3333, 0.3582], ["Ga", 0.8333, 0.6667, 0.3582], ["Ga", 0.8333, 0.1667, 0.3582], ["N", 0.1667, 0.6667, 0.3452], ["N", 0.3333, 1.0, 0.3452], ["N", 0.1667, 0.1667, 0.3452], ["N", 0.3333, 0.5, 0.3452], ["N", 0.5, 0.8333, 0.3452], ["N", 0.5, 0.3333, 0.3452], ["N", 0.6667, 0.6667, 0.3452], ["N", 0.8333, 1.0, 0.3452], ["N", 0.6667, 0.1667, 0.3452], ["N", 0.8333, 0.5, 0.3452], ["N", 0.0, 0.8333, 0.3452], ["N", 1.0, 0.3333, 0.3452], ["H", 0.3333, 1.0, 0.3245], ["H", 0.1667, 0.1667, 0.3245], ["H", 0.3333, 0.5, 0.3245], ["H", 0.5, 0.8333, 0.3245], ["H", 0.6667, 0.6667, 0.3245], ["H", 0.6667, 0.1667, 0.3245], ["H", 0.8333, 0.5, 0.3245], ["H", 0.0, 0.8333, 0.3245], ["H", 1.0, 0.3333, 0.3245], ["Ga", 0.0, 0.5011, 0.0029], ["Ga", 0.1673, 0.8343, 0.0009], ["Ga", 0.9994, 0.0019, 0.0027], ["Ga", 0.1659, 0.3376, 0.0012], ["Ga", 0.3365, 0.6713, 0.9992], ["Ga", 0.3317, 0.1669, 0.0018], ["Ga", 0.5009, 0.4991, 0.9988], ["Ga", 0.6599, 0.8295, 0.0016], ["Ga", 0.5025, 0.008, 0.9956], ["Ga", 0.6713, 0.3331, 0.9997], ["Ga", 0.8325, 0.6663, 0.0008], ["Ga", 0.8322, 0.1626, 0.9989], ["N", 0.1674, 0.6687, 0.0136], ["N", 0.3358, 0.0024, 0.0125], ["N", 0.1667, 0.1705, 0.0138], ["N", 0.3379, 0.5036, 0.0127], ["N", 0.497, 0.8409, 0.0123], ["N", 0.5017, 0.3322, 0.0121], ["N", 0.6657, 0.6623, 0.0136], ["N", 0.8304, 0.9959, 0.0134], ["N", 0.6683, 0.1659, 0.0122], ["N", 0.8343, 0.5022, 0.0139], ["N", 0.9984, 0.8336, 0.0133], ["N", 0.9954, 0.3312, 0.0136], ["Ga", 0.1674, 0.6673, 0.0529], ["Ga", 0.3351, 0.0002, 0.0523], ["Ga", 0.1671, 0.1677, 0.0533], ["Ga", 0.3348, 0.5012, 0.0523], ["Ga", 0.4987, 0.8352, 0.052], ["Ga", 0.5009, 0.3339, 0.0523], ["Ga", 0.6663, 0.6655, 0.0528], ["Ga", 0.8324, 0.9996, 0.0529], ["Ga", 0.6663, 0.1656, 0.0518], ["Ga", 0.833, 0.5002, 0.0531], ["Ga", 0.9995, 0.8327, 0.053], ["Ga", 0.9986, 0.3322, 0.0529], ["N", 0.0, 0.5, 0.0656], ["N", 0.1667, 0.8333, 0.0656], ["N", 0.0, 0.0, 0.0656], ["N", 0.1667, 0.3333, 0.0656], ["N", 0.3333, 0.6667, 0.0656], ["N", 0.3333, 0.1667, 0.0656], ["N", 0.5, 0.5, 0.0656], ["N", 0.6667, 0.8333, 0.0656], ["N", 0.5, 0.0, 0.0656], ["N", 0.6667, 0.3333, 0.0656], ["N", 0.8333, 0.6667, 0.0656], ["N", 0.8333, 0.1667, 0.0656], ["Ga", 0.0, 0.5, 0.1053], ["Ga", 0.1667, 0.8333, 0.1053], ["Ga", 0.0, 0.0, 0.1053], ["Ga", 0.1667, 0.3333, 0.1053], ["Ga", 0.3333, 0.6667, 0.1053], ["Ga", 0.3333, 0.1667, 0.1053], ["Ga", 0.5, 0.5, 0.1053], ["Ga", 0.6667, 0.8333, 0.1053], ["Ga", 0.5, 0.0, 0.1053], ["Ga", 0.6667, 0.3333, 0.1053], ["Ga", 0.8333, 0.6667, 0.1053], ["Ga", 0.8333, 0.1667, 0.1053], ["N", 0.1667, 0.6667, 0.1183], ["N", 0.3333, 1.0, 0.1183], ["N", 0.1667, 0.1667, 0.1183], ["N", 0.3333, 0.5, 0.1183], ["N", 0.5, 0.8333, 0.1183], ["N", 0.5, 0.3333, 0.1183], ["N", 0.6667, 0.6667, 0.1183], ["N", 0.8333, 1.0, 0.1183], ["N", 0.6667, 0.1667, 0.1183], ["N", 0.8333, 0.5, 0.1183], ["N", 0.0, 0.8333, 0.1183], ["N", 1.0, 0.3333, 0.1183], ["Ga", 0.1667, 0.6667, 0.158], ["Ga", 0.3333, 1.0, 0.158], ["Ga", 0.1667, 0.1667, 0.158], ["Ga", 0.3333, 0.5, 0.158], ["Ga", 0.5, 0.8333, 0.158], ["Ga", 0.5, 0.3333, 0.158], ["Ga", 0.6667, 0.6667, 0.158], ["Ga", 0.8333, 1.0, 0.158], ["Ga", 0.6667, 0.1667, 0.158], ["Ga", 0.8333, 0.5, 0.158], ["Ga", 0.0, 0.8333, 0.158], ["Ga", 1.0, 0.3333, 0.158], ["N", 0.0, 0.5, 0.1709], ["N", 0.1667, 0.8333, 0.1709], ["N", 0.0, 0.0, 0.1709], ["N", 0.1667, 0.3333, 0.1709], ["N", 0.3333, 0.6667, 0.1709], ["N", 0.3333, 0.1667, 0.1709], ["N", 0.5, 0.5, 0.1709], ["N", 0.6667, 0.8333, 0.1709], ["N", 0.5, 0.0, 0.1709], ["N", 0.6667, 0.3333, 0.1709], ["N", 0.8333, 0.6667, 0.1709], ["N", 0.8333, 0.1667, 0.1709], ["Ga", 0.0, 0.5, 0.2106], ["Ga", 0.1667, 0.8333, 0.2106], ["Ga", 0.0, 0.0, 0.2106], ["Ga", 0.1667, 0.3333, 0.2106], ["Ga", 0.3333, 0.6667, 0.2106], ["Ga", 0.3333, 0.1667, 0.2106], ["Ga", 0.5, 0.5, 0.2106], ["Ga", 0.6667, 0.8333, 0.2106], ["Ga", 0.5, 0.0, 0.2106], ["Ga", 0.6667, 0.3333, 0.2106], ["Ga", 0.8333, 0.6667, 0.2106], ["Ga", 0.8333, 0.1667, 0.2106], ["N", 0.1667, 0.6667, 0.2236], ["N", 0.3333, 1.0, 0.2236], ["N", 0.1667, 0.1667, 0.2236], ["N", 0.3333, 0.5, 0.2236], ["N", 0.5, 0.8333, 0.2236], ["N", 0.5, 0.3333, 0.2236], ["N", 0.6667, 0.6667, 0.2236], ["N", 0.8333, 1.0, 0.2236], ["N", 0.6667, 0.1667, 0.2236], ["N", 0.8333, 0.5, 0.2236], ["N", 0.0, 0.8333, 0.2236], ["N", 1.0, 0.3333, 0.2236], ["H", 0.3333, 1.0, 0.2443], ["H", 0.1667, 0.1667, 0.2443], ["H", 0.3333, 0.5, 0.2443], ["H", 0.5, 0.8333, 0.2443], ["H", 0.6667, 0.6667, 0.2443], ["H", 0.6667, 0.1667, 0.2443], ["H", 0.8333, 0.5, 0.2443], ["H", 0.0, 0.8333, 0.2443], ["H", 1.0, 0.3333, 0.2443], ["O", 0.409, 0.5034, 0.8232], ["Ge", 0.8133, 0.7075, 0.7098], ["Ge", 0.908, 0.5676, 0.6282], ["O", 0.4861, 0.0073, 0.6051], ["Ge", 0.3716, 0.7872, 0.7134], ["Ge", 0.9044, 0.0568, 0.9417], ["O", 0.7982, 0.9734, 0.6773], ["O", 0.9096, 0.884, 0.72], ["O", 0.6097, 0.5691, 0.8654], ["Ge", 0.4064, 0.3176, 0.941], ["Hf", 0.3312, 0.3215, 0.805], ["O", 0.2346, 0.0252, 0.7558], ["O", 0.8266, 0.1221, 0.9627], ["O", 0.8784, 0.6759, 0.6065], ["O", 0.7127, 0.3504, 0.9636], ["O", 0.6625, 0.3524, 0.8549], ["O", 0.5378, 0.529, 0.6098], ["O", 0.6649, 0.6194, 0.7304], ["O", 0.5074, 0.4706, 0.9605], ["Ge", 0.5058, 0.0982, 0.9257], ["Ge", 0.9621, 0.5598, 0.8865], ["O", 0.5533, 0.6596, 0.9102], ["Ge", 0.571, 0.3861, 0.766], ["Ge", 0.59, 0.4147, 0.6293], ["O", 0.8151, 0.8876, 0.9301], ["O", 0.8888, 0.6309, 0.8651], ["O", 0.2359, 0.7596, 0.6913], ["O", 0.5156, 0.0556, 0.9595], ["O", 0.4119, 0.6752, 0.8649], ["O", 0.7401, 0.5964, 0.8159], ["Hf", 0.4882, 0.6102, 0.7422], ["O", 0.7543, 0.4846, 0.7668], ["O", 0.3153, 0.1913, 0.8347], ["O", 0.0041, 0.5161, 0.9638], ["Ge", 0.3425, 0.6078, 0.8326], ["O", 0.7268, 0.698, 0.679], ["Ge", 0.0574, 0.6257, 0.6896], ["O", 0.1359, 0.4715, 0.917], ["O", 0.6024, 0.763, 0.9679], ["O", 0.4939, 0.2531, 0.9229], ["Ge", 0.1543, 0.1585, 0.6176], ["O", 0.1989, 0.3218, 0.6051], ["O", 0.1474, 0.5205, 0.7726], ["O", 0.9321, 0.6482, 0.7078], ["Ge", 0.1557, 0.9947, 0.9492], ["O", 0.9201, 0.0848, 0.8354], ["O", 0.4966, 0.9868, 0.7868], ["Ge", 0.1154, 0.9269, 0.7824], ["O", 0.6271, 0.862, 0.8224], ["O", 0.1685, 0.1466, 0.6521], ["O", 0.188, 0.8424, 0.6064], ["O", 0.4804, 0.2534, 0.7905], ["O", 0.7518, 0.1468, 0.8536], ["O", 0.196, 0.2456, 0.7713], ["O", 0.3006, 0.163, 0.9628], ["Hf", 0.9968, 0.1619, 0.7915], ["Ge", 0.6221, 0.1847, 0.8649], ["O", 0.1503, 0.358, 0.965], ["Ge", 0.5731, 0.6985, 0.8754], ["O", 0.9718, 0.5797, 0.8104], ["O", 0.7478, 0.487, 0.6466], ["O", 0.4667, 0.055, 0.8502], ["Ge", 0.7813, 0.1437, 0.7542], ["Ge", 0.8609, 0.612, 0.7905], ["O", 0.9992, 0.1666, 0.9159], ["O", 0.9996, 0.0273, 0.6045], ["O", 0.4584, 0.3331, 0.6532], ["Ge", 0.8946, 0.0277, 0.7087], ["O", 0.142, 0.2868, 0.819], ["O", 0.2999, 0.6599, 0.9629], ["O", 0.5257, 0.7678, 0.705], ["Ge", 0.0594, 0.4919, 0.8024], ["O", 0.1894, 0.9252, 0.8627], ["Ge", 0.7265, 0.5325, 0.8491], ["O", 0.9346, 0.317, 0.8097], ["Ge", 0.5247, 0.6902, 0.6189], ["Ge", 0.334, 0.9913, 0.6182], ["O", 0.9525, 0.4666, 0.6073], ["Ge", 0.5255, 0.8511, 0.7939], ["Hf", 0.6744, 0.6987, 0.9403], ["O", 0.3662, 0.6542, 0.6055], ["O", 0.9525, 0.4108, 0.874], ["Hf", 0.2527, 0.2056, 0.7325], ["O", 0.0227, 0.0241, 0.9641], ["O", 0.3588, 0.947, 0.9133], ["O", 0.5533, 0.7682, 0.7669], ["O", 0.2298, 0.9291, 0.808], ["O", 0.0298, 0.6272, 0.6548], ["O", 0.303, 0.3434, 0.9192], ["O", 0.6708, 0.8274, 0.6043], ["Ge", 0.1614, 0.5088, 0.9509], ["O", 0.5245, 0.7297, 0.6527], ["O", 0.1114, 0.705, 0.9008], ["Hf", 0.0023, 0.2958, 0.8477], ["O", 0.1582, 0.8575, 0.9644], ["O", 0.6054, 0.3138, 0.6044], ["O", 0.6324, 0.1479, 0.9002], ["O", 0.0125, 0.9925, 0.7927], ["O", 0.783, 0.0537, 0.7831], ["O", 0.7658, 0.0474, 0.7251], ["Hf", 0.4589, 0.0822, 0.7576], ["Ge", 0.3065, 0.0334, 0.837], ["O", 0.3075, 0.4126, 0.7282], ["O", 0.4285, 0.9447, 0.7291], ["O", 0.7096, 0.8742, 0.8729], ["O", 0.0631, 0.1684, 0.7153], ["O", 0.1308, 0.9773, 0.915], ["O", 0.8418, 0.5092, 0.9149], ["O", 0.9649, 0.2678, 0.7557], ["O", 0.3051, 0.1482, 0.6986], ["O", 0.8189, 0.6417, 0.962], ["O", 0.353, 0.0326, 0.6523], ["Ge", 0.2021, 0.8862, 0.8957], ["O", 0.1558, 0.3184, 0.8723], ["Ge", 0.7455, 0.984, 0.8444], ["Ge", 0.3276, 0.1677, 0.6648], ["Ge", 0.8439, 0.5006, 0.9492], ["O", 0.362, 0.731, 0.8087], ["O", 0.4714, 0.2724, 0.7391], ["O", 0.6651, 0.2035, 0.7514], ["Hf", 0.1341, 0.4313, 0.7361], ["Ge", 0.6503, 0.8038, 0.6781], ["O", 0.1552, 0.5196, 0.834], ["Ge", 0.1477, 0.3239, 0.9063], ["O", 0.2987, 0.1306, 0.6043], ["O", 0.9841, 0.757, 0.7719], ["O", 0.4815, 0.479, 0.7726], ["O", 0.3127, 0.6398, 0.734], ["O", 0.0523, 0.4819, 0.7059]]}, "definitions": "The barrier for holes is the channel's valence edge less the insulator's, and that for electrons is the insulator's conduction edge less the channel's. By our own rule, the glass's valence edge passes over one filled level for every 20 anions, which in oxides usually puts it 0.2 to 0.7 eV under the highest, and with nitrogen can put it further. Its conduction edge passes over up to as many empty levels that are spread over fewer than ten atoms.", "run_times": ["r²SCAN and HSE06 on the channel's crystal (4 atoms): 11 s on 16 vCPUs (Intel Xeon).", "melt, quench and vibrations of the glass with PET-MAD, 6 runs (105 atoms): 1,583 to 1,987 s each on 4 vCPUs (AMD EPYC).", "r²SCAN relaxation of the glass in the DFT code, 6 runs (105 atoms): 256 to 707 s each on 16 vCPUs (Intel Xeon).", "levels of the glass in the DFT code, once with HSE06 and twice with dielectric-dependent PBE0, 6 runs (105 atoms): 606 to 902 s each on 16 vCPUs (Intel Xeon).", "melt and quench of the insulator on the channel with PET-MAD, 10 runs (297 atoms): 825 to 1,916 s each on 16 vCPUs (AMD EPYC, Intel Xeon).", "r²SCAN relaxation of the stack in the DFT code, 10 runs (387 atoms): 425 to 1,431 s each on 16 vCPUs (Intel Xeon)."]}